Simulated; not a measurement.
{"material": "amorphous SiO₂/largely crystalline HfO₂ with an oxide layer of 75% Ga and 25% Pr", "family": "dipole layers between amorphous silica and largely crystalline hafnia", "design": {"dopant": "Ga", "codopant": "Pr", "share": 25}, "added_cations_1e14_per_cm2": {"Ga": 5.44, "Pr": 1.81}, "method": "Learned potentials made this structure. NEP89 quenched the two films, and PET-MAD relaxed them, and then, with every mass set to 25 u, melted the middle of the stack at 5000 K, held it at 3200 K for 4.5 ps, cooled it to 1400 K in 9 ps and then to 100 K, and relaxed it. r²SCAN in our DFT code at 500 eV (PAW, Γ point, dipole correction) then relaxed it for up to 12 steps, towards 0.12 eV/Å. Atoms tagged 0 stayed where the potentials put them, and those tagged 2 moved as one body. The undoped stacks' and crystalline oxides' values were calculated beforehand in our DFT code, with the same PAW files. A threshold shift is the vacuum step of a blank, which is the same stack with a layer of HfO₂, less this stack's. The learned potential is poor for open 4f shells, so it melted La in place of Pr, and only the DFT relaxation tells the two apart. There Pr is trivalent, with its 4f electrons held in the core, so their levels are left out of the gap.", "check_against_measurements": "This method missed its check: for six elements, differences between mean shifts were 0.32 V off, where 0.25 was allowed and predicting no change gives 0.44. That supports a large change's direction, and not its size. The other quantities are unchecked. No measured shift was compared for Ga. No measured shift was compared for Pr.", "limits": "There is no silicon channel, gate metal or fixed charge, and the layer was put at the interface by hand. The potentials have no explicit long-range electrostatics. PET-MAD's energies favour large dipoles more than r²SCAN's do, so it probably exaggerates differences between layers. The slab's free faces can set its gap. The melt's height is fixed by an assumed volume for each oxide, which the added thickness mostly repeats.", "note": "This is one small glass. Its step scatters from glass to glass by 0.6 to 1.2 V, depending on the layer, so only the mean of many is a prediction. A state's shares are as our DFT code divides it among the atoms, and another division would give other shares.", "caution": "Some of these results are doubtful; see the notes after them.", "zero_of_the_shifts": "The blank only adds HfO₂ to HfO₂, which should shift nothing, yet its vacuum step lies 0.26 ± 0.05 V from that of the stack with no layer, for an unknown cause. So the zero of these shifts is unsure by about that much, and those from the blank were mostly more negative than the measured ones. This layer's mean shift is negative from the blank and positive from the stack with no layer, so the calculation doesn't show which way it moves a threshold.", "threshold_shift_of_all_cells_V": {"mean": -0.034, "standard_error": 0.068, "cells": 127, "mean_from_the_stack_with_no_layer": 0.227}, "r2SCAN": {"vacuum_step_hafnia_less_silica_eV": -1.307, "slab_gap_eV": 4.317, "highest_filled_state_shares": {"Si": 0.0, "O": 0.95, "Hf": 0.02, "Ga": 0.02, "Pr": 0.0}, "lowest_empty_state_shares": {"Si": 0.0, "O": 0.4, "Hf": 0.58, "Ga": 0.01, "Pr": 0.0}, "threshold_shift_V": -0.387, "largest_force_left_eV_per_angstrom": 0.066, "dopants": {"Ga": {"effective_coordination_number": 4.21, "oxygen_bond_angstrom": 1.869, "share_of_its_oxygens_on_Si": 0.33, "share_of_its_oxygens_on_Hf": 0.67}, "Pr": {"effective_coordination_number": 4.76, "oxygen_bond_angstrom": 2.38, "share_of_its_oxygens_on_Si": 0.56, "share_of_its_oxygens_on_Hf": 0.33}}, "Si_O_Si_bridges": 40, "oxygens_on_one_Si": 16, "O_O_bonds": 0}, "structure_from_the_learned_potentials": {"cell_angstrom": [10.5, 10.5, 29.0], "elements": "Si O O O O O Si O O O O O Si Si O Si O O O Si O O O Si O Si Si Si O O Si Si O Si Si Si O O O Si Si O Si O O Si O O O O O Si O Si O O O O Si O Si O Si O O O O O O O O O O O O O O O Hf Hf O O O O O Hf Hf Hf Hf O O O O O O O Hf O Hf Hf O Hf O Hf Hf O O O O O Hf O O O O O O Hf O O O Hf O O Hf Hf O Hf O O Hf O Hf Hf O Hf O O O O O O Hf Hf O O O O Ga O Pr O Pr O Ga O O Ga O Ga O O Ga Ga", "tags": "11011111001111111000010010000111011000100000100000101010101000101110011111122212122121211121221121222221222111211212211212111112221221221112221111111111111111111111", "positions_angstrom": [[9.19, 3.106, 12.947], [1.454, 8.056, 12.629], [5.498, 1.942, 8.054], [5.592, 6.966, 14.682], [7.868, 2.104, 12.988], [5.38, 8.115, 12.321], [2.469, 6.747, 9.75], [6.071, 4.011, 14.912], [8.62, 5.064, 6.954], [3.021, 6.167, 8.26], [2.125, 5.931, 16.096], [7.021, 2.996, 10.673], [4.887, 8.564, 10.821], [6.83, 1.744, 11.747], [3.49, 6.54, 13.212], [5.8, 6.674, 16.301], [3.729, 7.625, 10.236], [2.45, 4.68, 6.051], [6.457, 4.384, 8.283], [3.416, 8.642, 6.515], [3.221, 0.674, 7.694], [8.053, 5.537, 9.666], [1.993, 8.897, 7.311], [6.089, 3.212, 7.231], [6.693, 3.792, 17.61], [8.752, 9.887, 7.576], [2.376, 6.126, 6.745], [6.188, 8.374, 8.066], [5.011, 3.895, 6.228], [3.685, 1.828, 10.145], [1.95, 6.538, 12.636], [3.955, 1.021, 11.519], [9.232, 0.253, 6.276], [7.738, 4.473, 10.91], [5.525, 3.866, 16.399], [0.744, 7.982, 7.837], [3.233, 3.182, 8.046], [9.786, 8.64, 7.748], [1.1, 7.585, 9.373], [7.53, 5.58, 8.07], [8.826, 3.444, 6.855], [0.48, 1.343, 7.894], [0.002, 1.269, 6.334], [3.533, 9.895, 5.484], [2.035, 5.899, 11.089], [3.462, 3.5, 6.447], [7.404, 2.807, 6.384], [4.726, 8.61, 7.448], [8.807, 0.345, 8.895], [3.287, 2.171, 5.54], [3.796, 8.918, 14.483], [3.953, 1.818, 8.595], [0.07, 2.341, 13.185], [2.821, 0.724, 6.087], [1.025, 5.715, 13.717], [9.991, 2.781, 5.927], [7.276, 0.267, 11.311], [9.069, 2.975, 8.397], [4.501, 7.701, 13.666], [6.768, 6.92, 7.648], [9.789, 1.638, 8.954], [0.836, 6.633, 6.907], [0.761, 6.142, 15.304], [7.237, 9.408, 7.402], [4.281, 10.028, 11.004], [10.465, 1.98, 10.333], [9.154, 4.072, 11.636], [3.229, 7.18, 5.834], [1.272, 0.677, 5.573], [4.856, 5.388, 16.766], [5.254, 1.692, 12.215], [6.113, 8.501, 9.712], [0.297, 7.761, 15.324], [9.174, 5.439, 19.887], [9.141, 2.03, 19.887], [10.241, 5.482, 23.466], [2.184, 5.487, 23.506], [7.752, 3.739, 21.698], [2.362, 1.935, 17.222], [1.036, 0.232, 23.086], [5.905, 0.311, 14.905], [10.279, 3.731, 21.509], [2.185, 8.981, 23.506], [6.36, 9.039, 19.568], [4.986, 5.493, 23.447], [0.155, 0.227, 19.343], [3.617, 8.986, 21.971], [0.164, 3.774, 19.454], [7.325, 5.41, 14.019], [3.864, 9.143, 19.876], [4.987, 1.993, 23.449], [9.194, 0.222, 18.006], [10.278, 7.233, 21.51], [5.027, 7.238, 21.489], [1.084, 2.064, 19.136], [4.541, 2.712, 16.964], [8.869, 5.489, 21.994], [2.781, 0.838, 15.485], [8.869, 1.989, 21.993], [1.037, 7.234, 23.088], [7.754, 7.241, 21.698], [6.277, 0.241, 23.081], [4.986, 8.991, 23.445], [7.725, 0.344, 15.435], [1.038, 3.733, 23.088], [2.498, 0.233, 21.688], [5.026, 3.736, 21.493], [8.316, 7.151, 13.639], [9.131, 9.006, 19.899], [4.061, 5.461, 19.849], [6.279, 3.74, 23.081], [6.58, 6.016, 19.134], [9.005, 7.31, 17.999], [7.426, 5.491, 23.51], [6.286, 2.068, 19.461], [2.501, 3.736, 21.691], [10.242, 8.99, 23.465], [7.858, 9.084, 18.239], [9.271, 3.722, 17.948], [2.188, 1.983, 23.505], [4.156, 10.258, 17.569], [6.279, 7.241, 23.078], [8.882, 4.073, 14.239], [7.955, 8.955, 16.2], [5.021, 7.296, 19.335], [8.083, 5.479, 18.06], [1.12, 8.804, 19.414], [3.618, 1.986, 21.974], [7.429, 1.992, 23.516], [7.75, 0.243, 21.699], [4.698, 3.557, 19.239], [7.426, 8.992, 23.511], [3.617, 5.488, 21.973], [5.242, 0.26, 19.273], [2.498, 7.236, 21.686], [8.868, 8.992, 21.992], [3.267, 7.347, 18.166], [7.326, 6.068, 16.168], [3.803, 1.856, 19.776], [5.025, 0.239, 21.492], [10.246, 1.983, 23.462], [10.277, 0.23, 21.506], [10.384, 7.257, 19.48], [7.921, 2.01, 18.244], [0.882, 2.716, 16.309], [6.787, 0.35, 17.63], [6.897, 5.204, 12.108], [2.561, 1.06, 12.34], [2.563, 5.64, 17.833], [1.591, 0.069, 17.82], [1.379, 9.823, 14.038], [2.815, 3.843, 18.28], [8.727, 9.184, 11.832], [10.046, 5.347, 16.044], [9.779, 3.483, 15.962], [8.438, 2.096, 16.137], [9.037, 9.894, 14.143], [4.328, 10.4, 15.668], [1.02, 5.631, 18.97], [2.699, 9.139, 18.363], [0.114, 10.215, 12.001], [5.773, 7.858, 17.358], [9.032, 8.135, 14.978], [0.799, 1.388, 11.784]]}, "structure_after_r2SCAN": {"cell_angstrom": [10.5, 10.5, 29.0], "elements": "Si O O O O O Si O O O O O Si Si O Si O O O Si O O O Si O Si Si Si O O Si Si O Si Si Si O O O Si Si O Si O O Si O O O O O Si O Si O O O O Si O Si O Si O O O O O O O O O O O O O O O Hf Hf O O O O O Hf Hf Hf Hf O O O O O O O Hf O Hf Hf O Hf O Hf Hf O O O O O Hf O O O O O O Hf O O O Hf O O Hf Hf O Hf O O Hf O Hf Hf O Hf O O O O O O Hf Hf O O O O Ga O Pr O Pr O Ga O O Ga O Ga O O Ga Ga", "tags": "11011111001111111000010010000111011000100000100000101010101000101110011111122212122121211121221121222221222111211212211212111112221221221112221111111111111111111111", "positions_angstrom": [[9.372, 3.166, 12.853], [1.871, 8.088, 12.546], [5.498, 1.942, 8.054], [5.884, 7.054, 14.539], [8.034, 2.186, 12.967], [5.485, 8.124, 12.22], [2.525, 6.793, 9.727], [6.37, 4.13, 14.702], [8.62, 5.064, 6.954], [3.021, 6.167, 8.26], [2.419, 6.098, 15.961], [7.159, 3.014, 10.644], [4.945, 8.621, 10.771], [6.981, 1.785, 11.738], [3.749, 6.445, 13.196], [6.143, 6.768, 16.144], [3.752, 7.75, 10.15], [2.45, 4.68, 6.051], [6.457, 4.384, 8.283], [3.416, 8.642, 6.515], [3.221, 0.674, 7.694], [8.136, 5.556, 9.606], [1.993, 8.897, 7.311], [6.089, 3.212, 7.231], [7.066, 3.887, 17.371], [8.752, 9.887, 7.576], [2.376, 6.126, 6.745], [6.188, 8.374, 8.066], [5.011, 3.895, 6.228], [3.726, 1.874, 10.148], [2.225, 6.538, 12.582], [4.091, 1.093, 11.514], [9.232, 0.253, 6.276], [7.855, 4.496, 10.844], [5.871, 3.956, 16.197], [0.744, 7.982, 7.837], [3.233, 3.182, 8.046], [9.786, 8.64, 7.748], [1.116, 7.581, 9.373], [7.53, 5.58, 8.07], [8.826, 3.444, 6.855], [0.48, 1.343, 7.894], [0.002, 1.269, 6.334], [3.533, 9.895, 5.484], [2.219, 5.889, 11.05], [3.462, 3.5, 6.447], [7.404, 2.807, 6.384], [4.726, 8.61, 7.448], [8.807, 0.345, 8.895], [3.287, 2.171, 5.54], [4.006, 8.924, 14.402], [3.953, 1.818, 8.595], [0.237, 2.382, 13.092], [2.821, 0.724, 6.087], [1.232, 5.766, 13.629], [9.991, 2.781, 5.927], [7.437, 0.314, 11.328], [9.069, 2.975, 8.397], [4.688, 7.693, 13.586], [6.768, 6.92, 7.648], [9.789, 1.638, 8.954], [0.836, 6.633, 6.907], [1.039, 6.26, 15.196], [7.237, 9.408, 7.402], [4.419, 10.108, 10.986], [10.449, 1.975, 10.341], [9.29, 4.133, 11.545], [3.229, 7.18, 5.834], [1.272, 0.677, 5.573], [5.21, 5.475, 16.611], [5.398, 1.768, 12.179], [6.175, 8.534, 9.688], [0.583, 7.876, 15.172], [9.565, 5.556, 19.661], [9.556, 2.148, 19.671], [10.664, 5.607, 23.244], [2.607, 5.613, 23.283], [8.175, 3.865, 21.475], [2.74, 2.058, 17.0], [1.459, 0.357, 22.864], [6.207, 0.324, 14.677], [10.702, 3.856, 21.287], [2.608, 9.106, 23.283], [6.757, 9.177, 19.364], [5.409, 5.619, 23.225], [0.55, 0.335, 19.124], [4.04, 9.112, 21.749], [0.559, 3.879, 19.234], [7.605, 5.537, 13.848], [4.256, 9.27, 19.658], [5.41, 2.118, 23.227], [9.579, 0.332, 17.799], [10.701, 7.359, 21.287], [5.45, 7.364, 21.266], [1.484, 2.178, 18.911], [4.904, 2.785, 16.742], [9.292, 5.614, 21.771], [3.107, 0.922, 15.289], [9.292, 2.115, 21.771], [1.46, 7.359, 22.866], [8.177, 7.366, 21.476], [6.7, 0.367, 22.859], [5.409, 9.116, 23.223], [8.016, 0.458, 15.232], [1.461, 3.858, 22.866], [2.921, 0.359, 21.465], [5.449, 3.862, 21.27], [8.61, 7.283, 13.43], [9.538, 9.122, 19.682], [4.438, 5.588, 19.636], [6.702, 3.866, 22.858], [6.954, 6.085, 18.906], [9.362, 7.426, 17.791], [7.849, 5.616, 23.288], [6.691, 2.188, 19.238], [2.924, 3.862, 21.468], [10.664, 9.115, 23.243], [8.245, 9.202, 18.035], [9.642, 3.81, 17.748], [2.611, 2.108, 23.283], [4.542, 10.349, 17.355], [6.702, 7.366, 22.855], [9.149, 4.197, 14.112], [8.267, 9.069, 16.008], [5.424, 7.409, 19.128], [8.477, 5.576, 17.833], [1.512, 8.898, 19.171], [4.041, 2.111, 21.751], [7.852, 2.118, 23.293], [8.174, 0.368, 21.477], [5.103, 3.69, 19.024], [7.849, 9.118, 23.289], [4.04, 5.614, 21.751], [5.628, 0.388, 19.044], [2.921, 7.362, 21.464], [9.292, 9.117, 21.77], [3.678, 7.461, 17.961], [7.669, 6.189, 15.968], [4.214, 1.983, 19.557], [5.448, 0.365, 21.27], [10.669, 2.108, 23.24], [10.7, 0.355, 21.284], [10.762, 7.368, 19.258], [8.318, 2.115, 18.031], [1.259, 2.874, 16.116], [7.166, 0.471, 17.394], [7.026, 5.285, 11.998], [2.708, 1.117, 12.349], [2.964, 5.761, 17.658], [1.977, 0.182, 17.613], [1.655, 9.869, 13.909], [3.223, 3.963, 18.07], [8.948, 9.235, 11.741], [10.331, 5.461, 15.938], [10.132, 3.582, 15.76], [8.812, 2.182, 15.929], [9.349, 9.988, 13.974], [4.634, 10.456, 15.457], [1.413, 5.742, 18.779], [3.094, 9.246, 18.146], [0.427, 10.194, 11.854], [6.151, 7.963, 17.183], [9.323, 8.231, 14.806], [0.96, 1.412, 11.697]]}, "notes_on_the_results": {"known_limit": "Where our DFT code holds a lanthanide's 4f shell in the core, it uses pslibrary's PAW files with an added f projector. That projector was set by agreement with VASP, so a repeat in VASP isn't wholly independent. "}, "run_times": ["melt and quench of 2 cells with the learned potential PET-MAD, 64 runs (164 atoms): 2,189 to 5,315 s each on 4 vCPUs (AMD EPYC, Intel Xeon).", "r²SCAN relaxation in our DFT code, 127 runs (164 atoms): 112 to 1,288 s each on 16 vCPUs (AMD EPYC, Intel Xeon).", "HSE06 single point in our DFT code, 4 runs (164 atoms): 423 to 804 s each on 16 vCPUs (AMD EPYC, Intel Xeon).", "r²SCAN relaxation in our DFT code (164 atoms): 599 s on 16 vCPUs (AMD EPYC)."]}